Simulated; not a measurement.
{"formula": "C2H8Cl2CoN4S2", "space_group": "Cc", "property": "Bader charges", "method": {"name": "r²SCAN+rVV10, with Bader's analysis of the density", "program": "our DFT code", "known_error": "In our tests on over 100 crystals, our DFT code's and VASP's mean charges of an element differed by 0.01 e in the median, and by about 0.3 e at most, in perchlorates, where our DFT code's match a calculation with all the electrons."}, "notes": ["A Bader charge is not an oxidation state: in a salt it's usually smaller, and in an alloy it also counts how the atoms share the space.", "Our own script averages the atoms' charges, and gives any maximum of the density on a bond between two like atoms of a non-metal or metalloid to those atoms.", "The remaining notes are on the crystal's structure and ground state.", "Without a U, the gap in r²SCAN+rVV10 of a compound with moments on an open d shell can be several times too narrow.", "r²SCAN+rVV10 can choose the wrong magnetic order, or give one to a crystal that really has none."], "caution": "The crystal's structure or ground state is in some doubt; see the notes after the results.", "structure": {"cell": {"a": 8.205, "b": 11.167, "c": 10.724, "beta": 103.46}, "sites": [["Co", "4a", -0.0094, 0.1798, -0.0009], ["C", "4a", 0.1113, 0.2453, 0.526], ["C", "4a", 0.3364, 0.0359, 0.0796], ["N", "4a", 0.0027, 0.1868, 0.577], ["N", "4a", 0.0672, 0.2793, 0.404], ["N", "4a", 0.288, -0.0018, 0.458], ["N", "4a", 0.4937, 0.0166, 0.1427], ["H", "4a", 0.0337, 0.1593, 0.6692], ["H", "4a", 0.0387, 0.4439, 0.7288], ["H", "4a", 0.0752, 0.4748, 0.0994], ["H", "4a", 0.1655, 0.0053, 0.9118], ["H", "4a", 0.1481, 0.3279, 0.3659], ["H", "4a", 0.3677, 0.044, 0.4159], ["H", "4a", 0.3834, 0.3289, 0.0265], ["H", "4a", 0.4524, 0.2396, 0.8482], ["S", "4a", 0.1988, 0.1021, 0.1577], ["S", "4a", 0.3058, 0.2798, 0.6209], ["Cl", "4a", 0.1083, 0.3378, 0.9208], ["Cl", "4a", 0.3841, 0.4392, 0.331]], "relaxed_in": "r²SCAN+rVV10", "starting_structure": "a calculated one from the Materials Cloud three-dimensional crystals database, as copied in the data set Massive Atomic Diversity"}, "values": {"mean_charges_e": {"Co": 1.04, "C": 1.05, "N": -1.3, "H": 0.48, "S": -0.18, "Cl": -0.68}, "mean_basin_volumes_Å3": {"Co": 12.8, "C": 6.2, "N": 16.2, "H": 3.2, "S": 28.8, "Cl": 32.4}}, "ground_state": {"method": "r²SCAN+rVV10", "program": "our DFT code", "energy_above_hull_meV_per_atom": 115, "magnetic_order": "ferromagnetic", "kind_of_order_is_decided_in_this_method": false}, "notes_on_the_results": {"notes": ["The remaining notes are on the crystal's structure and ground state.", "The magnetic order is undecided, since the lowest states are too close to rank with confidence.", "The gap depends on the order: in r²SCAN+rVV10 and on the same k-points, another state, with opposed spins and no net moment, has a gap that is 0.09 eV wider."]}, "run_times": {"this_property": ["Our DFT code, r²SCAN+rVV10 single point with Bader charges (38 atoms, 96 k-points, spin-polarised): 93 s on 16 vCPUs (AMD EPYC)."]}}